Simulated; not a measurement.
{"formula": "Sb8Te9", "space_group": "R-3m", "property": "dilute substitutional solute", "of": {"solute": "Al"}, "method": {"name": "r²SCAN+rVV10 supercell, relaxed in a fixed cell and corrected for its strain", "program": "dft", "known_error": "In pure non-magnetic metals, plain r²SCAN missed 22 measured heats of solution by 0.13 eV on average and up to 0.5, 32 changes of volume by 0.6 Å³ and up to 3.8, with transition metals' the worst, and 18 bindings with a vacancy by 0.07 eV and up to 0.2, and all three heats at saturation were 0.3 to 0.7 eV too high; no compound was checked."}, "notes": ["One atom of Al took the place of one of Sb or Te in a supercell of 136 atoms that repeats every 11.4 Å, and the atoms were relaxed in the fixed cell. Each of nine unlike sites was calculated.", "An element's sites are numbered in the order in which the structure lists them.", "The values leave out spin–orbit coupling."], "caution": "Some of these results are doubtful; see the notes after them.", "values": {"replaces": "Sb", "site": ["Sb", "6c", 0, 0, 0.3523], "heat_of_solution_from_its_element_eV": -0.66, "chemical_potential_of_the_replaced_atom_for_that_heat_from_its_element_eV": -0.02, "heat_of_solution_at_saturation_eV": 0.36, "change_of_volume_Å3_per_solute_atom": -9.8}, "structure": {"cell": {"a": 4.293, "c": 103.94}, "sites": [["Sb", "6c", 0, 0, 0.1179], ["Sb", "6c", 0, 0, 0.174], ["Sb", "6c", 0, 0, 0.3523], ["Sb", "6c", 0, 0, 0.4133], ["Te", "3a", 0, 0, 0], ["Te", "6c", 0, 0, 0.0637], ["Te", "6c", 0, 0, 0.2343], ["Te", "6c", 0, 0, 0.2981], ["Te", "6c", 0, 0, 0.4676]], "relaxed_in": "r²SCAN+rVV10", "starting_structure": "a measured one from the Crystallography Open Database"}, "ground_state": {"method": "r²SCAN+rVV10", "program": "dft", "energy_above_hull_meV_per_atom": 0, "magnetic_order": "none"}, "notes_on_the_results": {"notes": ["Its heat of solution on Sb3 is −0.66 eV, counted from fcc Al (space group Fm-3m), so dissolving it gives off heat. That is for the growth of the host that favours the solute most, with a chemical potential, counted from the element at 0 K, of −0.02 eV for Sb, in equilibrium with solid Sb₂Te₃ from the Materials Project. The heat would be −0.65 eV on Sb4, −0.63 eV on Sb1, 0.48 eV on Sb2, 0.91 eV on Te5, 0.94 eV on Te2, 1.10 eV on Te4, 1.29 eV on Te3 and 1.51 eV on Te1, in the growth that favours each. At saturation the heat on Sb3 is 0.36 eV, with chemical potentials, counted from the elements at 0 K, of −1.00 eV for Al and 0.00 eV for Sb, in equilibrium with elemental Sb and solid Al₂SbTe₄ (structure by analogy). That heat depends on how stable solid Al₂SbTe₄ really is, for which only a predicted structure was used. The higher the heat at saturation, the less dissolves.", "With the Al on Sb3, relaxing moves the nearest atoms: 6 Te by 0.15 to 0.28 Å inwards. The Al ends 0.18 Å off the site, and as nearest neighbours has 6 Te at 2.82 to 2.90 Å. By the cell's stress and the host's bulk modulus, each atom of Al would shrink the crystal by 9.8 Å³, or 30% of a mean atom's volume. This state has no moments, and no run started with one on the solute.", "On Sb4 the Al would change the volume by −10.1 Å³, and has 6 Te at 2.82 to 2.91 Å. On Sb1 it would change the volume by −9.8 Å³, and has 6 Te at 2.84 to 2.89 Å. On Sb2 it would change the volume by −11.7 Å³, and has 3 Sb at 2.73 Å. On Te5 it would change the volume by −21.5 Å³, and has 6 Sb at 2.80 to 3.25 Å.", "With the Al on Te3 or Te1, a check fails. It seems to shift the Fermi level of so small a supercell, which can make its energy far too high. That bears only on a much dearer site's figure.", "No site between the atoms was calculated. Each cell was relaxed again after the Al had been pushed 0.3 Å off its place, so that no symmetry could hold it. That gained no more than 0.02 eV. A lower form may still have been missed. Zero-point motion and the entropy of vibrations are left out.", "Only the neutral solute was calculated. The host's bands only touch or overlap slightly, so the real crystal may have a gap, and a charged solute may then cost less.", "The remaining notes are on the crystal's structure and ground state.", "The ground state's bands, in r²SCAN+rVV10, touch or overlap only slightly, and that functional can close a real gap.", "Spin–orbit coupling takes the ground state's density of states at the Fermi level from 0.01 to 0.03 per eV per atom."]}, "run_times": {"this_property": ["Choice of a supercell: 2 s on 16 vCPUs (AMD EPYC).", "r²SCAN+rVV10 single point (17 atoms, 120 k-points): 12 s on 16 vCPUs (AMD EPYC).", "r²SCAN+rVV10 single point, 22 runs: from 16 s (17 atoms, 120 k-points) to 5.0 min (136 atoms, 15 k-points) on 16 vCPUs (AMD EPYC), summing to 67 min.", "r²SCAN+rVV10 relaxation in a fixed cell, 28 runs (136 atoms, 4 k-points): from 1.9 min (6 steps) to 4.6 min (8 steps) on 16 vCPUs, summing to 88 min.", "Together these used 41 vCPU-hours.", "Its runs, timed or not, include those on the perfect crystal, but not any shared ones behind its elements' energies and its competing phases."]}}